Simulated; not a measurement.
{"formula": "BaMgSnS4", "space_group": "Fdd2", "property": "relaxed structure and formation energy", "method": {"name": "r²SCAN+rVV10", "program": "dft"}, "notes": ["A learned potential took the relaxation's first steps, and DFT finished it. No distortion of lower symmetry was looked for, except any that an order of spins or orbitals brings, so the crystal may be unstable against one.", "The values with spin–orbit coupling rest on a further run, with no atom moved. All the others leave it out.", "The hull is built from a list of measured and predicted phases of these elements, in the same method. Most of those were relaxed by a learned potential and then loosely by DFT, which in a few left the potential's cell as it was.", "A label such as Ba1 counts that element's sites, in the structure's order.", "The formation energy is relative to bcc Ba, hcp Mg, grey Sn and orthorhombic S₈.", "Our list of phases has no other structure of this formula, so none was compared.", "The gap in r²SCAN+rVV10 is typically 20 to 30% too narrow, by our tests."], "structure": {"cell": {"a": 21.543, "b": 21.854, "c": 12.987}, "sites": [["Ba", "8a", 0, 0, 0], ["Ba", "8a", 0, 0, 0.4971], ["Ba", "16b", 0.0012, 0.2477, 0.9984], ["Mg", "16b", 0.0739, 0.3747, 0.2841], ["Mg", "16b", 0.1113, 0.376, 0.7514], ["Sn", "16b", 0.0698, 0.125, 0.2091], ["Sn", "16b", 0.1132, 0.1247, 0.7482], ["S", "16b", 0.0296, 0.1237, 0.8676], ["S", "16b", 0.0301, 0.3757, 0.6248], ["S", "16b", 0.0457, 0.1264, 0.3876], ["S", "16b", 0.0448, 0.3744, 0.1049], ["S", "16b", 0.1234, 0.0406, 0.1301], ["S", "16b", 0.1232, 0.0417, 0.6271], ["S", "16b", 0.1236, 0.2088, 0.1283], ["S", "16b", 0.1223, 0.209, 0.6297]], "relaxed_in": "r²SCAN+rVV10", "before_relaxation": {"source": "a guess, made by putting other elements into another crystal's structure, and relaxing or resizing it with learned potentials", "space_group": "Fdd2", "cell": {"a": 21.701, "b": 22.114, "c": 13.05}, "sites": [["Ba", "8a", 0, 0, 0], ["Ba", "8a", 0, 0, 0.4986], ["Ba", "16b", 0.0008, 0.2481, 0.9995], ["Mg", "16b", 0.0732, 0.3748, 0.2852], ["Mg", "16b", 0.1114, 0.3758, 0.7508], ["Sn", "16b", 0.0694, 0.125, 0.2092], ["Sn", "16b", 0.1129, 0.1252, 0.7484], ["S", "16b", 0.0298, 0.1244, 0.8676], ["S", "16b", 0.0299, 0.3758, 0.6254], ["S", "16b", 0.0462, 0.1261, 0.3877], ["S", "16b", 0.0459, 0.3747, 0.1051], ["S", "16b", 0.1233, 0.042, 0.1298], ["S", "16b", 0.1234, 0.0431, 0.6279], ["S", "16b", 0.1234, 0.2076, 0.1284], ["S", "16b", 0.1229, 0.2081, 0.6293]]}}, "values": {"formation_energy_eV_per_atom": -1.452, "energy_above_hull_meV_per_atom": 15, "cohesive_energy_eV_per_atom": 4.28, "band_gap_eV": 3.06, "gap_is_direct": true, "least_direct_gap_eV": 3.06, "density_g_per_cm3": 3.55, "volume_Å3_per_atom": 27.3, "magnetic_order": "none", "formation_energy_with_spin_orbit_eV_per_atom": -1.45, "band_gap_with_spin_orbit_eV": 3.04, "least_direct_gap_with_spin_orbit_eV": 3.04, "dimensions_of_bonding": 3, "is_polar": true, "nearest_neighbours_Å": {"Sn–S": 2.38, "Mg–S": 2.4, "Ba–S": 3.23}, "neighbours": {"Ba1, Ba2 and Ba3": "8 S at 3.23 to 3.30 Å", "Mg1 and Mg2": "4 S at 2.40 to 2.49 Å [MgS₄, with angles of 95 to 127°]", "Sn1 and Sn2": "4 S at 2.38 to 2.42 Å [SnS₄ tetrahedron, angles 99 to 122°]", "S1, S2, S3, S4, S5, S6, S7 and S8": "1 Sn at 2.38 to 2.42 Å, 1 Mg at 2.40 to 2.49 Å and 2 Ba at 3.23 to 3.30 Å"}, "shortest_distances_of_other_pairs_Å": {"Mg–Sn": 3.23}, "lowest_mixture_of_other_formulas": [{"formula": "BaSnS3", "space_group": "Pnma", "share_of_atoms": 0.714, "formation_energy_eV_per_atom": -1.373, "structure_is_from": "the Materials Project"}, {"formula": "MgS", "space_group": "Fm-3m", "share_of_atoms": 0.286, "formation_energy_eV_per_atom": -1.699, "structure_is_from": "the Materials Project"}], "energy_above_that_mixture_meV_per_atom": 15}, "notes_on_the_results": {"notes": ["Through its 8 S, each Ba shares edges with 2 Ba, 2 Mg and 2 Sn, and corners with 4 Ba, 4 Mg and 4 Sn. Through its 4 S, each Mg shares edges with 2 Ba and 1 Sn, and corners with 4 Ba and 2 Sn. Through its 4 S, each Sn shares edges with 2 Ba and 1 Mg, and corners with 4 Ba and 2 Mg.", "The relaxed crystal is itself among the listed phases, one built by analogy with a form of BaCdSnS₄.", "No moments survive from a start with parallel spins.", "The band gap is direct, at Γ."], "on_the_method": {"known_error": "On compounds with a large volume per atom in our tests, it missed measured formation enthalpies by 0.06 eV per atom and volumes by 1.7% on average. Its competing phases and elements may have used any of our builds. Put on one zero, their energies agreed within 0.13 meV per atom in nine of ten, but about one magnetic run in fifty ended in another state."}}, "run_times": {"relaxation_and_ground_state": ["The learned potential PET-MAD, first guess at the structure, which DFT may not use (56 atoms): 12 s on 4 vCPUs (AMD EPYC).", "r²SCAN+rVV10 single point, 2 runs (56 atoms): 23 s (9 k-points, spin-polarised) and 25 s (3×3×3 k-mesh) on 16 vCPUs (AMD EPYC).", "r²SCAN+rVV10 single point (56 atoms, 4 k-points): 84 s on 4 vCPUs (Intel Xeon).", "r²SCAN+rVV10 relaxation (56 atoms, 9 k-points, 5 steps): 40 s on 16 vCPUs (Intel Xeon).", "r²SCAN+rVV10 single point with band energies, 2 runs (56 atoms, 2×2×2 k-mesh): 17 s (bands at 4 k-points) and 28 s (bands at 12 k-points) on 16 vCPUs (AMD EPYC).", "r²SCAN+rVV10+SOC single point with band energies (56 atoms, 4 k-points, bands at 7 k-points): 79 s on 16 vCPUs (AMD EPYC).", "Together these used 63 vCPU-minutes."]}}